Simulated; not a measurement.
{"formula": "SiC", "space_group": "P6_3mc", "property": "a dopant's or impurity's charge states, levels and formation energy", "of": {"defect": "interstitial Au"}, "series": ["Guests between the atoms in SiC (P6_3mc)", "Au between the atoms in different crystals"], "results": {"r²SCAN": {"method": {"name": "r²SCAN supercell at one k-point, searched from several starting structures in PBEsol, with more supplied afterwards, corrected for its size, and set against HSE06's band edges, with the energies of the states that are stable or nearly so from a larger supercell of 184 atoms", "program": "VASP 6.6.1 for the supercells and the alignment of the band edges, and our DFT code for the host's permittivities, gap in HSE06 and competing phases, with our own scripts for the search, the relaxations and the size correction", "known_error": "As it's run here, against 10 measured levels of interstitials (all in Si or Ge), this method was 0.08 eV off on average, or 7% of the gap (18% at worst), where guessing mid-gap is 27% off. Any that it didn't find in the gap (2) count as at its edge. That passed our mark. As it's run here, against 33 measured levels of 4d and 5d metals on a site (21 in Si or Ge), this method was 0.18 eV off on average, or 14% of the gap (35% at worst), and mostly too high, where guessing mid-gap is 26% off. Any that it didn't find in the gap (5) count as at its edge. That passed our mark. The tests of the method as it's run here weren't blind: the calculation, and our rules for which values count, were refined after results on those cases had been seen, though nothing was fitted to them. Formation energies were checked only for 8 interstitial 3d metals in Si, and were 0.43 eV (16%) from measured ones on average, and mostly too low.", "formation_energies": "They are VASP's, all lowered by 0.03 eV, which is our DFT code's difference from it on single points at a charge of +1, each with its own elements. That is because VASP's PAW files here are lighter."}, "values": {"host_band_gap_in_HSE06_eV": 3.14, "stable_charges": [3, 2, 1, 0, -1], "further_charges_may_be_stable": true, "transition_levels": [{"charges": "+3/+2", "above_valence_band_eV": 0.71, "below_conduction_band_eV": 2.43}, {"charges": "+2/+1", "above_valence_band_eV": 0.74}, {"charges": "+1/0", "above_valence_band_eV": 2.35, "below_conduction_band_eV": 0.79}, {"charges": "0/-1", "above_valence_band_eV": 2.36, "below_conduction_band_eV": 0.78}], "formation_energy_with_fermi_level_at_valence_band_top_eV": {"+3": 6.88, "+2": 7.59, "+1": 8.32, "0": 10.67, "-1": 13.03}, "formation_energy_with_fermi_level_in_mid_gap_eV": 9.89, "growth_for_these_energies": {"favours_the_defect": "most", "chemical_potentials_from_elements_at_0_K_eV": {"Au": 0.0}, "in_equilibrium_with": ["elemental Au"]}, "unpaired_electrons": {"+3": 0, "+2": 1, "+1": 0, "0": 1, "-1": 0}, "capture_of_a_carrier": {"charge_before": 0, "captures": "hole", "zero_phonon_line_eV": 2.35, "relaxation_energy_eV": 0.94, "mean_phonon_energy_meV": null, "huang_rhys_factor": null, "classical_barrier_to_nonradiative_capture_eV": null, "emission_peak_if_radiative_eV": 1.41, "emission_width_at_300_K_eV": null}}, "bader_charges": {"method": "Bader's partition of r²SCAN's density in our DFT code, on VASP's structures and spins, in units of e. They are usually much smaller than formal charges.", "by_the_cell's_charge": {"+3": {"guest": -1.23, "nearest_neighbours": [{"element": "Si", "count": 4, "mean_charge": 2.8, "in_the_perfect_crystal": 2.89}, {"element": "C", "count": 1, "mean_charge": -1.03, "in_the_perfect_crystal": -2.89}]}, "+2": {"guest": -0.06, "nearest_neighbours": [{"element": "Si", "count": 1, "mean_charge": 2.95, "in_the_perfect_crystal": 2.89}, {"element": "C", "count": 4, "mean_charge": -2.59, "in_the_perfect_crystal": -2.89}]}, "+1": {"guest": -0.34, "nearest_neighbours": [{"element": "Si", "count": 1, "mean_charge": 2.9, "in_the_perfect_crystal": 2.9}, {"element": "C", "count": 2, "mean_charge": -2.5, "in_the_perfect_crystal": -2.89}]}, "0": {"guest": -0.53, "nearest_neighbours": [{"element": "Si", "count": 2, "mean_charge": 2.56, "in_the_perfect_crystal": 2.9}, {"element": "C", "count": 3, "mean_charge": -2.5, "in_the_perfect_crystal": -2.89}]}, "−1": {"guest": -0.21, "nearest_neighbours": [{"element": "Si", "count": 1, "mean_charge": 1.77, "in_the_perfect_crystal": 2.9}, {"element": "C", "count": 4, "mean_charge": -2.71, "in_the_perfect_crystal": -2.89}]}}}, "second_code": {"method": "Our DFT code repeated the stable states in r²SCAN as single points on VASP's structures and spins, with its own PAW files and its own energies of the elements. It then searched each for a lower electronic state, with the spin free and the atoms held. The structures, the band edges, any change in a larger supercell and any hydrogen-like estimate are taken from the first calculation, so those aren't checked.", "levels_above_valence_band": {"(+3/+2)": {"VASP_eV": 0.71, "dft_eV": 0.71, "difference_as_percent_of_the_gap": 0.0}, "(+2/+1)": {"VASP_eV": 0.74, "dft_eV": 0.73, "difference_as_percent_of_the_gap": -0.2}, "(+1/0)": {"VASP_eV": 2.35, "dft_eV": 2.35, "difference_as_percent_of_the_gap": 0.1}, "(0/−1)": {"VASP_eV": 2.36, "dft_eV": 2.35, "difference_as_percent_of_the_gap": -0.2}}, "formation_energy_from_the_elements_in_mid_gap": {"VASP_eV": 9.92, "dft_eV": 9.89, "difference_as_percent": -0.3}, "search_by_charge": {"+3": "It found no state more than 0.05 eV lower.", "+2": "It found no state more than 0.05 eV lower.", "+1": "It found no state more than 0.05 eV lower.", "0": "It found no state more than 0.05 eV lower.", "−1": "It found no state more than 0.05 eV lower."}}, "g0w0": {"method": "Our DFT code ran G₀W₀ from r²SCAN, without spin–orbit coupling, on the host's own cell, with a k-mesh of 6×6×2, and on the defect's closed shells, with the supercell's 96 sites and one k-point. A closed shell's quasiparticle gives the level with the atoms held, and our own code corrects that for the cell's size, taking its charge as a point. VASP's energy of the relaxation that follows is added where an electron leaves, and subtracted where one arrives. A level that takes several electrons at once is the mean of its steps. These levels weren't converged in the cell's size or checked against measurements, and a d or f level can depend strongly on the functional from which G₀W₀ starts.", "host's_gap_eV": 3.47, "levels": {"(+3/+2)": {"r²SCAN's_level_as_percent_of_HSE06's_gap": 23, "G₀W₀'s_level_above_its_valence_band_eV": 0.75, "as_percent_of_its_gap": 22, "steps": [{"from_charge": 3, "to_charge": 2, "G₀W₀'s_level_with_the_atoms_held_eV": 1.08, "r²SCAN's_relaxation_energy_in_the_first_supercell_eV": 0.61, "change_in_a_larger_supercell_eV": 0.28}]}, "(0/−1)": {"r²SCAN's_level_as_percent_of_HSE06's_gap": 75, "G₀W₀'s_level_above_its_valence_band_eV": 2.36, "as_percent_of_its_gap": 68, "steps": [{"from_charge": -1, "to_charge": 0, "G₀W₀'s_level_with_the_atoms_held_eV": 1.83, "r²SCAN's_relaxation_energy_in_the_first_supercell_eV": 0.44, "change_in_a_larger_supercell_eV": 0.09}]}}}}, "HSE06": {"method": {"name": "HSE06 supercell at one k-point, with the atoms relaxed from where r²SCAN left them after a search in PBEsol, and from the structures that were supplied afterwards, and corrected for its size, with r²SCAN's changes of energy in a larger supercell of 184 atoms", "program": "Our DFT code, after the semilocal runs in VASP 6.6.1, with our own scripts for the search, the relaxations and the size correction", "known_error": "As it's run here, against 9 measured levels of interstitials (all in Si or Ge), this method was 0.13 eV off on average, or 12% of the gap (28% at worst), where guessing mid-gap is 26% off. Any that it didn't find in the gap (2) count as at its edge. That missed our pass mark, since it lacked over a fifth of the levels. It gave no value for 1 more. As it's run here, against 33 measured levels of 4d and 5d metals on a site (21 in Si or Ge), this method was 0.12 eV off on average, or 10% of the gap (32% at worst), and mostly too high, where guessing mid-gap is 26% off. Any that it didn't find in the gap (6) count as at its edge. That passed our mark. The tests of the method as it's run here weren't blind: the calculation, and our rules for which values count, were refined after results on those cases had been seen, though nothing was fitted to them."}, "values": {"host_band_gap_eV": 3.14, "stable_charges": [3, 2, 1, -1], "further_charges_may_be_stable": true, "transition_levels": [{"charges": "+3/+2", "above_valence_band_eV": 0.44, "below_conduction_band_eV": 2.7}, {"charges": "+2/+1", "above_valence_band_eV": 0.55, "below_conduction_band_eV": 2.59}, {"charges": "+1/-1", "above_valence_band_eV": 2.28, "below_conduction_band_eV": 0.86}]}}, "DD-RSH-CAM": {"method": {"name": "DD-RSH-CAM supercell at one k-point, with the atoms relaxed from where r²SCAN left them after a search in PBEsol, and from the structures that were supplied afterwards, and corrected for its size, with r²SCAN's changes of energy in a larger supercell of 184 atoms", "program": "Our DFT code, after the semilocal runs in VASP 6.6.1, with our own scripts for the search, the relaxations and the size correction", "known_error": "As it's run here, against 9 measured levels of interstitials (all in Si or Ge), this method was 0.23 eV off on average, or 20% of the gap (54% at worst), and mostly too high, where guessing mid-gap is 26% off. Any that it didn't find in the gap (2) count as at its edge. That missed our pass mark, since it lacked over a fifth of the levels. It gave no value for 1 more. As it's run here, against 31 measured levels of 4d and 5d metals on a site (21 in Si or Ge), this method was 0.17 eV off on average, or 13% of the gap (32% at worst), and mostly too high, where guessing mid-gap is 25% off. Any that it didn't find in the gap (6) count as at its edge. That passed our mark. It gave no value for 2 more. The tests of the method as it's run here weren't blind: the calculation, and our rules for which values count, were refined after results on those cases had been seen, though nothing was fitted to them."}, "values": {"host_band_gap_eV": 3.34, "stable_charges": [3, 2, 1, -1], "further_charges_may_be_stable": true, "transition_levels": [{"charges": "+3/+2", "above_valence_band_eV": 0.59, "below_conduction_band_eV": 2.74}, {"charges": "+2/+1", "above_valence_band_eV": 0.65, "below_conduction_band_eV": 2.68}, {"charges": "+1/-1", "above_valence_band_eV": 2.43, "below_conduction_band_eV": 0.91}]}}}, "formation_energy_from_the_elements_in_mid_gap": {"about": "The guest comes from its element at 0 K, and any atom that it replaces returns to its own, so no compound limits their chemical potentials. The Fermi level is in the middle of HSE06's gap, and each method has its own lowest charge there. The elements have r²SCAN's structures and magnetic orders in each method, but for weak moments and moves worth under 0.05 eV, and any change that r²SCAN found in a larger supercell is added in each. Unless it's noted otherwise, the r²SCAN and rev-vdW-DF2 values are VASP's, shifted by our DFT code's difference from it on single points in r²SCAN. The HSE06 value comes from the same code and supercells as its levels, with no dispersion forces. The rev-vdW-DF2 value comes from single points in VASP on r²SCAN's structures and spins, at each charge within 0.5 eV of the lowest in r²SCAN. HSE06's and rev-vdW-DF2's formation energies haven't been checked against measurements.", "r²SCAN": {"program": "VASP, shifted towards our DFT code", "charge": 1, "energy_eV": 9.89}, "HSE06": {"program": "our DFT code", "charge": 1, "energy_eV": 9.85, "by_charge_with_fermi_level_at_valence_band_top_eV": {"+3": 7.29, "+2": 7.73, "+1": 8.28, "−1": 12.83}}, "rev-vdW-DF2": {"program": "VASP, shifted towards our DFT code", "charge": 1, "energy_eV": 9.85}, "agreement": {"on_the_sign": "they agree", "spread_eV": 0.04, "spread_as_percent_of_the_mean_size": 0}}, "explaining_quantities": {"about": "These are for the first supercell, and the charges that came out stable, except those whose energy is only an estimate. Each functional relaxes from the last one's structure, and stops once it's predicted to gain under 8 meV more (16 in r²SCAN, after its first step), so distances may be a few hundredths of an Å off its own minimum, or still the last one's. One k-point can split bonds that should be equal, by as much as 6% for a soft centre in a narrow gap, and so a splitting of that size doesn't show a real distortion. A guest's move off its site may be false too. Orbitals are Kohn–Sham ones at the supercell's one k-point, which misses the band edges, and count from that functional's own valence-band top with no correction for the cell's charge, so they aren't transition levels. The nearest atoms needn't all be bonded.", "host_band_edges_on_r²SCAN's_structure_with_the_mean_potentials_aligned": {"r²SCAN": {"valence_band_top_eV": 0.0, "conduction_band_bottom_eV": 2.61}, "HSE06": {"valence_band_top_eV": -0.48, "conduction_band_bottom_eV": 2.66}}, "host_static_permittivity_in_r²SCAN_principal_values": [9.8, 9.8, 10.4], "r²SCAN": {"moments_and_shares": "within VASP's atomic spheres", "by_charge": {"+3": {"nearest_atoms_Å": {"C": [2.21], "Si": [2.29, 2.33, 2.33, 2.33]}, "largest_move_of_a_host_atom_Å": 2.42, "the_cell's_moment_μB": 0, "highest_filled_orbital": {"eV": -0.14, "percent_on_the_guest": 15}, "lowest_empty_orbital": {"eV": 1.23, "percent_on_the_guest": 8}}, "+2": {"nearest_atoms_Å": {"C": [2.06, 2.1, 2.31, 2.43], "Si": [2.31]}, "largest_move_of_a_host_atom_Å": 2.0, "the_cell's_moment_μB": 1, "moment_on_the_guest_μB": 0.14, "highest_filled_orbital": {"eV": 0.25, "percent_on_the_guest": 35}, "lowest_empty_orbital": {"eV": 0.79, "percent_on_the_guest": 30}}, "+1": {"nearest_atoms_Å": {"C": [1.96, 2.08], "Si": [2.15, 2.47]}, "largest_move_of_a_host_atom_Å": 1.14, "the_cell's_moment_μB": 0, "highest_filled_orbital": {"eV": -0.17, "percent_on_the_guest": 19}, "lowest_empty_orbital": {"eV": 2.81, "percent_on_the_guest": 2}}, "0": {"nearest_atoms_Å": {"C": [1.98, 2.03, 2.41], "Si": [2.13, 2.34, 2.43]}, "largest_move_of_a_host_atom_Å": 0.89, "the_cell's_moment_μB": 1, "moment_on_the_guest_μB": 0.01, "highest_filled_orbital": {"eV": 1.28, "percent_on_the_guest": 5}, "lowest_empty_orbital": {"eV": 2.3, "percent_on_the_guest": 4}}, "-1": {"nearest_atoms_Å": {"C": [2.05, 2.07, 2.45, 2.5], "Si": [2.29]}, "largest_move_of_a_host_atom_Å": 1.86, "the_cell's_moment_μB": 0, "highest_filled_orbital": {"eV": 1.31, "percent_on_the_guest": 4}, "lowest_empty_orbital": {"eV": 3.06, "percent_on_the_guest": 8}}}}, "HSE06": {"moments_and_shares": "Hirshfeld's and Voronoi's, in our DFT code", "by_charge": {"+3": {"nearest_atoms_Å": {"C": [2.21], "Si": [2.29, 2.33, 2.33, 2.34]}, "largest_move_of_a_host_atom_Å": 2.42, "the_cell's_moment_μB": 0, "highest_filled_orbital": {"eV": -0.12, "percent_on_the_guest": 9}, "lowest_empty_orbital": {"eV": 1.89, "percent_on_the_guest": 6}}, "+2": {"nearest_atoms_Å": {"C": [2.04, 2.09, 2.31, 2.41], "Si": [2.31]}, "largest_move_of_a_host_atom_Å": 2.0, "the_cell's_moment_μB": 1, "moment_on_the_guest_μB": 0.19, "highest_filled_orbital": {"eV": 0.25, "percent_on_the_guest": 20}, "lowest_empty_orbital": {"eV": 1.3, "percent_on_the_guest": 17}}, "+1": {"nearest_atoms_Å": {"C": [1.95, 2.06], "Si": [2.15, 2.48]}, "largest_move_of_a_host_atom_Å": 1.14, "the_cell's_moment_μB": 0, "highest_filled_orbital": {"eV": -0.17, "percent_on_the_guest": 12}, "lowest_empty_orbital": {"eV": 3.35, "percent_on_the_guest": 0}}, "-1": {"nearest_atoms_Å": {"C": [2.05, 2.06, 2.45, 2.47], "Si": [2.27]}, "largest_move_of_a_host_atom_Å": 1.85, "the_cell's_moment_μB": 0, "highest_filled_orbital": {"eV": 1.5, "percent_on_the_guest": 2}, "lowest_empty_orbital": {"eV": 3.6, "percent_on_the_guest": 2}}}}, "DD-RSH-CAM": {"moments_and_shares": "Hirshfeld's and Voronoi's, in our DFT code", "by_charge": {"+3": {"nearest_atoms_Å": {"C": [2.22], "Si": [2.29, 2.33, 2.33, 2.35]}, "largest_move_of_a_host_atom_Å": 2.43, "the_cell's_moment_μB": 0, "highest_filled_orbital": {"eV": -0.08, "percent_on_the_guest": 9}, "lowest_empty_orbital": {"eV": 2.22, "percent_on_the_guest": 6}}, "+2": {"nearest_atoms_Å": {"C": [2.06, 2.1, 2.32, 2.42], "Si": [2.31]}, "largest_move_of_a_host_atom_Å": 2.01, "the_cell's_moment_μB": 1, "moment_on_the_guest_μB": 0.18, "highest_filled_orbital": {"eV": 0.26, "percent_on_the_guest": 19}, "lowest_empty_orbital": {"eV": 1.63, "percent_on_the_guest": 16}}, "+1": {"nearest_atoms_Å": {"C": [1.96, 2.06], "Si": [2.15, 2.47]}, "largest_move_of_a_host_atom_Å": 1.12, "the_cell's_moment_μB": 0, "highest_filled_orbital": {"eV": -0.25, "percent_on_the_guest": 11}, "lowest_empty_orbital": {"eV": 3.6, "percent_on_the_guest": 0}}, "-1": {"nearest_atoms_Å": {"C": [2.06, 2.07, 2.46, 2.47], "Si": [2.28]}, "largest_move_of_a_host_atom_Å": 1.85, "the_cell's_moment_μB": 0, "highest_filled_orbital": {"eV": 1.5, "percent_on_the_guest": 2}, "lowest_empty_orbital": {"eV": 3.81, "percent_on_the_guest": 2}}}}}, "structure": {"host": {"relaxed_in": "r²SCAN", "relaxed_by": "our DFT code", "cell": {"a": 3.078, "c": 10.077}, "sites": [["Si", "2a", 0, 0, 0], ["Si", "2b", "1/3", "2/3", 0.2501], ["C", "2a", 0, 0, 0.1874], ["C", "2b", "1/3", "2/3", 0.4381]], "starting_structure": "a calculated one from the Alexandria database"}, "defect_in_r²SCAN": {"supercell_vectors_Å": [[0.0, 0.0, 10.077], [9.233, 5.331, 0.0], [0.0, 10.662, 0.0]], "the_16_nearest_atoms_from_the_guest_by_charge_Å": {"+3": [["C", 0.69, 0.4, 2.06], ["Si", -0.32, -0.19, -2.26], ["Si", 1.95, 1.12, 0.6], ["Si", -2.08, 0.85, 0.62], ["Si", -0.3, -2.23, 0.61], ["C", 1.32, 2.63, -0.15], ["C", 2.94, -0.18, -0.15], ["C", -1.79, 2.53, -0.1], ["C", 1.3, -2.82, -0.1], ["C", -0.26, 1.64, -2.65], ["C", 1.29, -1.05, -2.65], ["Si", -0.55, -0.32, 3.11], ["C", 1.84, 1.06, 2.39], ["C", -0.32, -2.05, 2.46], ["C", -1.93, 0.75, 2.46], ["C", -3.4, -0.17, -0.11]], "+2": [["C", -0.1, 0.19, 2.05], ["C", -0.09, -1.87, -0.94], ["Si", -0.1, 1.85, -1.38], ["C", 1.63, 1.3, -1.0], ["C", -1.8, 1.3, -1.0], ["Si", -0.09, -1.6, 2.38], ["Si", 1.45, -2.5, -0.2], ["Si", -1.63, -2.5, -0.2], ["Si", 1.46, 1.1, 2.37], ["Si", 2.99, 0.23, -0.21], ["Si", -1.65, 1.1, 2.37], ["Si", -3.16, 0.23, -0.22], ["Si", -0.09, -1.58, -2.76], ["C", 1.44, -2.47, 1.69], ["Si", 1.63, 2.98, -0.14], ["C", -1.62, -2.47, 1.69]], "+1": [["C", 0.62, 0.36, 1.82], ["C", -1.15, -0.66, -1.6], ["Si", 0.74, 0.43, -1.97], ["Si", 0.58, -1.56, 1.83], ["Si", -1.06, 1.29, 1.83], ["Si", -1.02, -2.4, -0.86], ["Si", -2.59, 0.33, -0.86], ["C", -1.0, -2.37, 1.07], ["C", -2.56, 0.32, 1.07], ["C", 2.22, -0.6, -1.62], ["C", 0.59, 2.23, -1.62], ["Si", 2.19, 1.27, 1.77], ["Si", 2.09, -2.34, -0.86], ["Si", -0.98, 2.99, -0.86], ["C", 2.09, -2.34, 1.04], ["C", -0.98, 2.99, 1.04]], "0": [["C", -1.97, 0.04, -0.23], ["C", 2.01, 0.21, -0.13], ["Si", 0.7, 1.78, 0.95], ["Si", -1.6, -1.6, 0.6], ["C", 0.12, -2.41, -0.07], ["Si", 1.78, -1.55, 0.6], ["Si", -1.54, 0.27, -2.02], ["Si", 1.75, 0.31, -2.01], ["C", 0.12, 1.19, -2.56], ["C", 0.16, 1.27, 2.63], ["Si", 0.13, -2.38, -1.97], ["Si", 0.14, -0.57, 3.08], ["C", 0.15, 3.16, -0.06], ["C", -1.43, -1.47, 2.47], ["Si", -3.05, 1.21, 0.58], ["C", 1.69, -1.46, 2.47]], "-1": [["C", -0.3, -0.21, 2.02], ["C", 1.56, 0.87, -1.05], ["Si", -1.62, -0.98, -1.28], ["C", -2.09, 0.8, -1.0], ["C", -0.33, -2.27, -1.0], ["Si", -0.27, 1.59, 2.3], ["Si", 1.32, 2.48, -0.29], ["Si", 1.27, -1.09, 2.3], ["Si", 2.84, -0.16, -0.29], ["Si", -1.82, 2.47, -0.26], ["Si", -1.84, -1.1, 2.3], ["Si", 1.26, -2.87, -0.26], ["Si", 1.32, 0.73, -2.84], ["C", 1.27, 2.48, 1.62], ["C", 2.81, -0.19, 1.62], ["C", -0.26, 3.33, -0.9]]}}}, "notes": {"on all the methods": ["Charges from +3 to −1 were calculated, in a supercell of 96 atoms whose images lie 10.1 Å apart. There, at one mean-value k-point, away from Γ, VASP relaxed 104 defect structures with PBEsol, and then, with r²SCAN, the best at each charge that the defect held. A relaxation stops, often at its first step in the second functional, once it is predicted to gain under 4 meV more in the first or 8 meV in the second (16 after its first step), and that gain is counted. One that runs out of steps may have up to 50 meV left. The size correction (after Kumagai and Oba) uses a static permittivity of 9.8 to 10.4 by axis. Of the structures in PBEsol, 60 began from random places, at charges of +3, +2, +1, 0 and −1. Where PBEsol left other forms near the best there, the lowest few were relaxed in r²SCAN too. Last, four in PBEsol began from the best structure of a nearby charge. That stage, with its finds carried to nearby charges, lowered the first supercell's own state by 1.03 eV at +3, 0.98 eV at +2, 0.56 eV at +1 and 0.20 eV at −1. Since the first supercell's size can decide between close structures, two more of them, at charges of +1 and 0, were relaxed in r²SCAN in a larger one too. No clearly lower state came of that. After all that, one more structure was supplied, since other runs of ours suggested a lower state or a further stable charge. At +3 there was one that we had reached by relaxations, at this charge or others, from a structure that our searches by DFT had found for another guest in this crystal. That one was relaxed in r²SCAN in the first supercell and, if it was sound there, in the larger one, which decides. That lowered r²SCAN's own state by 0.64 eV at +3. Each form that we had reached so was also tried in PBEsol at any nearby charge where it seemed promising, and only the best were supplied.", "But for what was supplied, only its likeliest places and some random ones were calculated, so a lower one may have been missed.", "A guest that takes a host atom's site, and leaves that atom between the others, can count as this defect too, but the search often misses such forms. The values aren't compared with those of the two as separate defects, which may cost less.", "At a charge of +3 it has in effect taken one C's site in the first supercell, so the atom without a site is the host's.", "At a charge of +2 and −1 it has in effect taken one Si's site in the first supercell, so the atom without a site is the host's.", "Only the nearest neighbours are listed, so longer bonds may be left out.", "Every value leaves out spin–orbit coupling, which in r²SCAN hardly changes the host's gap. It is strong in the 5d shell of Au, so any level or spin that involves that shell is less sure.", "The host was relaxed with its symmetry kept. On a coarser k-mesh that both codes took, VASP's gap with the supercell's PAW files differs from our DFT code's in HSE06 by +0.004 eV (+0.1%), and in DD-RSH-CAM by +0.027 eV (+0.8%).", "DD-RSH-CAM's share of exact exchange comes from the electronic permittivity in r²SCAN, and wasn't made self-consistent. Fitted to the screening in the random-phase approximation on r²SCAN's bands, its inverse range is 1.45 Å⁻¹.", "The search can still miss a lower structure. In 91 settled defects of a random sample, twelve further random starting structures at each charge that they held lowered the least energy at some Fermi level by over 0.1 eV in 11, in r²SCAN's first supercell. The median of those falls was 0.4 eV (17% of the gap), and the largest 1.9 eV. Counting unstable charges too, 27 of 424 states fell by over 0.1 eV. This record's values include no such further random structures.", "At a charge of −1, the stage with random starts replaced the search's earlier state, for a gain of under 0.5 eV. That earlier state didn't go on to any larger supercell or hybrid, where it could be the lower. ", "To scale any error here, 0.1 eV is 3.2% of this crystal's gap in HSE06. The tests and other runs of ours that the methods' notes cite mostly used earlier builds of the programs."], "on r²SCAN": ["Aligned by the mean electrostatic potential, HSE06's valence-band top lies 0.48 eV below r²SCAN's, and its conduction-band bottom 0.05 eV above r²SCAN's, whose gap is 2.61 eV with the supercell's settings. Unless it is said below, a deep level stays put while those edges move, so its depth changes by that edge's shift.", "With r²SCAN, VASP also relaxed the states that are stable or nearly so in a larger supercell, of 184 atoms whose images lie 13.0 Å apart, and corrected them likewise. That changed their energies by −0.24 eV at +3, +0.04 eV at +2, +0.11 eV at +1, −0.12 eV at 0, 0.00 eV at 0 with the electron trapped and −0.03 eV at −1. The results include those changes, while the structures are the first cell's. Any other charge takes the change of the nearest one that was repeated without a trapped carrier. Counting from the valence-band top, the first cell alone gave (+3/+2) at 0.43 eV; (+2/+1) at 0.66 eV; (+1/−1) at 2.43 eV. A still larger cell might move (+3/+2), (+1/0) and the formation energy by up to as much again, either way.", "At a charge of +3, it has 1 C at 2.21 Å and 4 Si at 2.29 to 2.33 Å, and one C atom has moved 2.4 Å away from it, and two C have formed a bond of 1.36 Å. At a charge of +2, with one unpaired electron and 64% of the atoms' spin on two C and one Au, it has 4 C at 2.06 to 2.43 Å and 1 Si at 2.31 Å, and one Si atom has moved 2.0 Å away from it. At a charge of +1, it has 2 C at 1.96 to 2.08 Å and 1 Si at 2.15 Å, and one Si atom has moved 1.1 Å away from it. At a charge of 0, with one unpaired electron and 39% of the atoms' spin on one Si, it has 3 C at 1.98 to 2.41 Å and 2 Si at 2.13 to 2.34 Å, and one Si atom has moved 0.9 Å away from it. At a charge of −1, it has 4 C at 2.05 to 2.50 Å and 1 Si at 2.29 Å, and one Si atom has moved 1.9 Å away from it.", "At a charge of 0 the defect can capture a hole from the valence-band top, which frees 2.35 eV. The atoms then rearrange, by 25.2 amu^½ Å in mass-weighted distance, and give 0.94 eV to phonons, so the emission peaks at 1.41 eV. That relaxation includes its change of −0.21 eV from the first supercell to the larger one in r²SCAN, since that cell changed the two charges' energies unequally. Of the first supercell's 1.15 eV, 0.09 eV is the correction for the cell's size, mostly for the ions' polarisation beyond it. The motion and its forces are only those within the cell. An atom moves by 1.5 Å or more, even to the nearest copy of the final structure. Any error in HSE06's gap passes into these energies. So this capture's relaxation probably includes a step from one well to another, which one pair of parabolas doesn't describe, and no phonon energy, Huang–Rhys factor, barrier or width is given. This isn't the light of a transition within Au's own d or f shells, which wasn't calculated. In our tests of an earlier version of this method in GaN, emission peaks were 0.15 to 0.9 eV too low, or 4 to 26% of its gap.", "Where Au has a partly filled d or f shell, its levels are less sure, since r²SCAN misplaces such a shell.", "The size correction reaches 2.3 eV in the first supercell, so the energy at a charge of +3 is less sure. The charges +2 and 0 are stable by 0.01 eV at most, which is within this method's error, so they may not all be stable. HSE06 often makes so wide a gap too narrow, by a few tenths of an eV or, in the widest, by over 2 eV, so levels may lie further from one edge or both than is given, and one just inside the true gap may be missed. The edges' error also passes into the formation energies of charged states, and of those with a shallow or localised carrier.", "The chemical potentials rest on energies at 0 K in r²SCAN, by our DFT code, of the elements, the host and any competing phases, each relaxed within its symmetry and searched for lower magnetic states in small cells. Those phases were picked from lists of known and predicted crystals by earlier calculations and learned potentials' estimates, so one may have been missed. Unmeasured cells that seem to be only the host with a little of the guest weren't counted.", "No charge more positive than +3 was calculated, though it may reach one, so a level may be missing, and the formation energy too high."], "on HSE06": ["Our DFT code then relaxed the perfect cell and eight of the defect's structures in HSE06, on the same lattice. The perfect cell's atoms hardly moved. The valence-band top and the gap of 3.14 eV are HSE06's by our DFT code for the crystal's own cell, whose atoms were relaxed likewise, but on a k-mesh and with its symmetry kept. That hardly changed the gap.", "At each structure's end our DFT code searched for a lower electronic state, with the net spin free. The atoms were held in that search, so it can miss a state that is lower only once they have moved. For the states that count it found none more than 0.03 eV lower.", "Last, this hybrid relaxed the defect straight from each supplied structure. At +3 that gave the state that counts, whose gain on relaxing is from there.", "With r²SCAN, VASP also relaxed the states that are stable or nearly so in a larger supercell, of 184 atoms whose images lie 13.0 Å apart, and corrected them likewise. That changed their energies by −0.24 eV at +3, +0.04 eV at +2, +0.11 eV at +1, −0.12 eV at 0 and −0.03 eV at −1. HSE06 wasn't run in that cell, and its energies at those charges are given the same changes. A still larger cell might move a level by up to as much again, either way. Any other charge takes the change of the nearest one that was repeated without a trapped carrier. Where its own electron is spread and not trapped, that state takes the change of the one without it.", "As the Fermi level rises through the gap, the defect's charge goes from +3 to +2, then +1, then −1. (+3/+2) lies 0.44 eV above the valence-band top and 2.70 eV below the conduction-band bottom. (+2/+1) lies 0.55 eV above the valence-band top and 2.59 eV below the conduction-band bottom. (+1/−1) lies 2.28 eV above the valence-band top and 0.86 eV below the conduction-band bottom. It takes more than one electron at once, but there the charge 0 lies 0.08 eV higher, so near that a negative U isn't shown.", "Counting from the valence-band top, the study from r²SCAN's energies, in the same gap, has (+3/+2) at 0.71 eV; (+2/+1) at 0.74 eV; (+1/0) at 2.35 eV; (0/−1) at 2.36 eV.", "At a charge of +3, it has 1 C at 2.21 Å and 4 Si at 2.29 to 2.34 Å, and one C atom has moved 2.4 Å away from it, and two C have formed a bond of 1.36 Å. At a charge of +2, with one unpaired electron and 54% of the atoms' spin on two C and one Au, it has 4 C at 2.04 to 2.41 Å and 1 Si at 2.31 Å, and one Si atom has moved 2.0 Å away from it. At a charge of +1, it has 2 C at 1.95 to 2.06 Å and 1 Si at 2.15 Å, and one Si atom has moved 1.1 Å away from it. At a charge of −1, it has 4 C at 2.05 to 2.47 Å and 1 Si at 2.27 Å, and one Si atom has moved 1.9 Å away from it.", "The defect's own relaxation in HSE06 gained 0.01 eV at +3, 0.01 eV at +2, 0.03 eV at +1, 0.02 eV at 0 and 0.02 eV at −1.", "The following capture's numbers are only for information, and aren't settled, since one of its two states isn't counted as stable. At a charge of −1 the defect can capture a hole from the valence-band top, which frees 2.19 eV. The atoms then rearrange, by 20.2 amu^½ Å in mass-weighted distance, and give 0.35 eV to phonons, so the emission peaks at 1.84 eV. Of that relaxation, 0.09 eV is the correction for the cell's size, mostly for the ions' polarisation beyond it. The motion and its forces are only those within the cell. An atom moves by 1.5 Å or more, even to the nearest copy of the final structure. By the forces that set off that motion, the phonons' mean energy is 92 meV, and so the Huang–Rhys factor is 3.8. That makes the band 0.42 eV wide at half its height in the cold, and 0.43 eV at 300 K. The two states' parabolas cross 2.4 eV up, which is the classical barrier to capture without light. Any error in HSE06's gap passes into these energies. This capture is at the level (0/−1), 2.19 eV above the valence-band top and 0.95 eV below the conduction-band bottom. That isn't among the levels above, since the state at a charge of 0 misses being stable by 0.08 eV where it comes nearest. In that state, with one unpaired electron, it has 3 C at 1.98 to 2.39 Å and 2 Si at 2.15 to 2.36 Å, and one Si atom has moved 0.9 Å away from it.", "Where Au has a partly filled d or f shell, its levels are less sure, since its starting structures and spins come mostly from semilocal functionals, and a hybrid too can misplace such a shell.", "The charge +2 is stable by only 0.06 eV, which is within this method's error, so it may not be stable at all. HSE06 often makes so wide a gap too narrow, by a few tenths of an eV or, in the widest, by over 2 eV, so levels may lie further from one edge or both than is given, and one just inside the true gap may be missed."], "on DD-RSH-CAM": ["Our DFT code then relaxed the perfect cell and eight of the defect's structures in DD-RSH-CAM, on the same lattice. The perfect cell's atoms hardly moved. The valence-band top and the gap of 3.34 eV are DD-RSH-CAM's by our DFT code for the crystal's own cell, whose atoms were relaxed likewise, but on a k-mesh and with its symmetry kept. That hardly changed the gap. DD-RSH-CAM's share of exact exchange falls from 100% at short range to 15% at long range, which is the inverse of the crystal's electronic permittivity, and is half way between at 0.3 Å.", "At each structure's end our DFT code searched for a lower electronic state, with the net spin free. The atoms were held in that search, so it can miss a state that is lower only once they have moved. For the states that count it found none more than 0.03 eV lower.", "Last, this hybrid relaxed the defect straight from each supplied structure. At +3 that gave the state that counts, whose gain on relaxing is from there.", "With r²SCAN, VASP also relaxed the states that are stable or nearly so in a larger supercell, of 184 atoms whose images lie 13.0 Å apart, and corrected them likewise. That changed their energies by −0.24 eV at +3, +0.04 eV at +2, +0.11 eV at +1, −0.12 eV at 0 and −0.03 eV at −1. DD-RSH-CAM wasn't run in that cell, and its energies at those charges are given the same changes. A still larger cell might move a level by up to as much again, either way. Any other charge takes the change of the nearest one that was repeated without a trapped carrier. Where its own electron is spread and not trapped, that state takes the change of the one without it.", "As the Fermi level rises through the gap, the defect's charge goes from +3 to +2, then +1, then −1. (+3/+2) lies 0.59 eV above the valence-band top and 2.74 eV below the conduction-band bottom. (+2/+1) lies 0.65 eV above the valence-band top and 2.68 eV below the conduction-band bottom. (+1/−1) lies 2.43 eV above the valence-band top and 0.91 eV below the conduction-band bottom. It takes more than one electron at once (negative U), and there the charge 0 lies 0.13 eV higher.", "Counting from the valence-band top, the study from r²SCAN's energies, in HSE06's gap of 3.1 eV, has (+3/+2) at 0.71 eV; (+2/+1) at 0.74 eV; (+1/0) at 2.35 eV; (0/−1) at 2.36 eV. That puts (+3/+2) 2.43 eV, (+2/+1) 2.40 eV, (+1/0) 0.79 eV and (0/−1) 0.78 eV below HSE06's conduction-band bottom.", "At a charge of +3, it has 1 C at 2.22 Å and 4 Si at 2.29 to 2.35 Å, and one C atom has moved 2.4 Å away from it, and two C have formed a bond of 1.35 Å. At a charge of +2, with one unpaired electron and 55% of the atoms' spin on two C and one Au, it has 4 C at 2.06 to 2.42 Å and 1 Si at 2.31 Å, and one Si atom has moved 2.0 Å away from it. At a charge of +1, it has 2 C at 1.96 to 2.06 Å and 1 Si at 2.15 Å, and one Si atom has moved 1.1 Å away from it. At a charge of −1, it has 4 C at 2.06 to 2.47 Å and 1 Si at 2.28 Å, and one Si atom has moved 1.9 Å away from it.", "The defect's own relaxation in DD-RSH-CAM gained 0.02 eV at +3, 0.01 eV at +2, 0.04 eV at +1, 0.02 eV at 0 and 0.02 eV at −1.", "The following capture's numbers are only for information, and aren't settled, since one of its two states isn't counted as stable. At a charge of −1 the defect can capture a hole from the valence-band top, which frees 2.29 eV. The atoms then rearrange, by 20.1 amu^½ Å in mass-weighted distance, and give 0.32 eV to phonons, so the emission peaks at 1.97 eV. Of that relaxation, 0.09 eV is the correction for the cell's size, mostly for the ions' polarisation beyond it. The motion and its forces are only those within the cell. An atom moves by 1.5 Å or more, even to the nearest copy of the final structure. By the forces that set off that motion, the phonons' mean energy is 95 meV, and so the Huang–Rhys factor is 3.4. That makes the band 0.41 eV wide at half its height in the cold, and 0.42 eV at 300 K. The two states' parabolas cross 3.0 eV up, which is the classical barrier to capture without light. Any error in DD-RSH-CAM's gap passes into these energies. This capture is at the level (0/−1), 2.29 eV above the valence-band top and 1.05 eV below the conduction-band bottom. That isn't among the levels above, since the state at a charge of 0 misses being stable by 0.13 eV where it comes nearest. In that state, with one unpaired electron, it has 3 C at 1.98 to 2.40 Å and 2 Si at 2.15 to 2.36 Å, and one Si atom has moved 0.9 Å away from it.", "Where Au has a partly filled d or f shell, its levels are less sure, since its starting structures and spins come mostly from semilocal functionals, and a hybrid too can misplace such a shell.", "The charge +2 is stable by only 0.03 eV, which is within this method's error, so it may not be stable at all.", "No charge more positive than +3 was calculated, though it may reach one, so a level may be missing, and the formation energy too high."]}, "run_times": ["HSE06 single point, with a search for lower states, in our DFT code (96 atoms): 147 s on 8 vCPUs (AMD EPYC).", "HSE06 relaxation, with a search for lower states, in our DFT code, 2 runs (96 to 97 atoms): 65 to 244 s each on 8 vCPUs (AMD EPYC, Intel Xeon).", "HSE06 band edges of the host in our DFT code, 2 runs (8 atoms): 6 to 9 s each on 16 vCPUs (AMD EPYC).", "HSE06 relaxation of the host's own cell in our DFT code (8 atoms): 11 s on 8 vCPUs (AMD EPYC).", "HSE06 relaxation, with a search for lower states, in our DFT code, 7 runs (97 atoms): 12 to 35 s each on one H200.", "DD-RSH-CAM single point, with a search for lower states, in our DFT code (96 atoms): 237 s on 8 vCPUs (AMD EPYC).", "DD-RSH-CAM relaxation, with a search for lower states, in our DFT code, 2 runs (96 to 97 atoms): 75 to 573 s each on 8 vCPUs (AMD EPYC, Intel Xeon).", "DD-RSH-CAM band edges of the host in our DFT code, 2 runs (8 atoms): 7 to 9 s each on 16 vCPUs (AMD EPYC).", "DD-RSH-CAM relaxation of the host's own cell in our DFT code (8 atoms): 19 s on 8 vCPUs (AMD EPYC).", "DD-RSH-CAM relaxation, with a search for lower states, in our DFT code, 7 runs (97 atoms): 20 to 39 s each on one H200.", "HSE06 relaxation, with a search for lower states, in our DFT code (97 atoms): 14 s on one H100.", "HSE06 single point, with a search for lower states, in our DFT code (97 atoms): 12 s on one H200.", "DD-RSH-CAM relaxation, with a search for lower states, in our DFT code (97 atoms): 21 s on one H100.", "DD-RSH-CAM single point, with a search for lower states, in our DFT code (97 atoms): 23 s on one H200.", "HSE06 single point of a reference in our DFT code (1 atoms): 13 s on 8 vCPUs (AMD EPYC).", "r²SCAN single point, with a search for lower states, in our DFT code, 6 runs (96 to 97 atoms): 45 to 95 s each on 8 vCPUs (AMD EPYC, Intel Xeon).", "r²SCAN single point of a reference in our DFT code (1 atoms): 3 s on 8 vCPUs (AMD EPYC).", "G₀W₀ of the host in our DFT code (8 atoms): 13 s on 16 vCPUs (Intel Xeon).", "G₀W₀ of a doped supercell in our DFT code, 2 runs (97 atoms): 57 to 114 s each on 16 vCPUs (AMD EPYC, Intel Xeon)."]}